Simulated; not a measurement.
{"fragment": "Cl", "formula": "Cl", "covered_by": "F*, 12 in the cell, or 9.7 a nm²", "face": "tetragonal MoSi₂(112)", "about": "Part of a network of reactions for the thermal atomic layer deposition of MoSi2 on itself. The slab was cut from the crystal at rev-vdW-DF2's lattice (a = 3.215, c = 7.867 Å), and is 8.3 Å thick, with its lowest 57% of atoms held and Si outermost. In rev-vdW-DF2 it had the lowest surface energy of 19 endings of 9 low-index faces that aren't polar, each in its smallest cell, at chemical potentials midway between those of the film's equilibria with its two neighbouring solids. In rev-vdW-DF2's tests of this slab with Cl, CO and an adatom, a finer k-mesh than the energies' moved an energy of adsorption by up to 0.02 eV (1.8%), a wider cell (where the site was the same) by 0.03 eV (2.3%), and more held layers by 0.09 eV (7.4%), where the percentages are of those energies' mean size. Its outer atoms shift off their symmetric places, in patterns that lie within 0.02 eV a cell of one another. The film is taken to be this form of the crystal, though it may grow in another, or be amorphous.", "method": "Plane-wave PAW DFT in our DFT code. rev-vdW-DF2 made the structures and vibrations, from starts that learned potentials proposed, and r²SCAN+rVV10, optB88-vdW and RPBE are single points on those structures. optB88-vdW is close kin to rev-vdW-DF2, so their agreement shows little. RPBE has no dispersion, so it binds large fragments too weakly, to the slab and to each other. A star marks what is adsorbed. Energies are electronic, with no zero-point energy unless they say so. PET-MAD ran with D3 dispersion. The slab is Mo24Si60, with its lowest 48 atoms held, in a cell of 1.24 nm² by 25 Å, with a dipole correction. Its k-mesh is 2×2 shifted for structures and 3×3 for energies, which are extrapolated from a Gaussian smearing of 0.2 eV. Each energy had a search for lower electronic states. rev-vdW-DF2's also tested for a magnet, and the other methods have spin only where it found one. In a bond or a structure the slab's atoms are marked (s) and the layer's (l), and z is from the slab's highest atom under the layer alone. Atoms count as bonded within 1.22 times the sum of their covalent radii plus 0.1 Å, and hollows of different stacking aren't told apart. Wavenumbers are with the slab held still, so by the reduced mass the stretch of a bond to one of its atoms is too low, by up to about half where that atom is much the lighter. The layer is held still too, so the stretch of a heavy atom's bond to one of its light atoms can be several times too low. The layer's copies are spectators, and whatever the equation names is added to them. Every structure has that same count, which stay whole on the slab but are arranged anew, and its energy is taken against the layer alone, as its own search arranged it, which needn't be the lowest way. What is added can squeeze the spectators into the rest of a small cell, which can cost more than on a wide face at this coverage. Only a metal atom that is added, bare or in a complex, may bond to spectators, and not if one of its ligands is their like. Any other bond to one counts as another species, and so as another step. Whether such a layer would form, or last at a process's temperature, isn't tested here.", "the_layer_alone_in_rev-vdW-DF2": {"copies_by_their_bonds": {"F to 1 Si": 8, "F to 1 Mo and 1 Si": 3, "F to 2 Si": 1}, "it_rebuilds_the_face": "It moves atoms of the slab by up to about 1.6 Å."}, "known_errors": ["Against 9 binding energies of H, O and small molecules on Ru, Rh and Ir, derived from measurements, the mean absolute error was 0.33 eV (29% of the mean size) in rev-vdW-DF2, 0.49 (43%) in r²SCAN+rVV10, 0.33 (29%) in optB88-vdW and 0.29 (25%) in RPBE. In rev-vdW-DF2, all of them were too strong. RPBE's error is mostly that of NH₃ and two alkanes, which it binds too weakly or not at all. In rev-vdW-DF2, 7 differences between them of over 0.2 eV (0.61 on average) were 25% off, and 100% had the right sign. So rev-vdW-DF2 missed our pass mark (0.2 eV and 25%, with differences under 50% off and 85% right in sign). Trends between faces are barely tested. No measured case had a halogen, a precursor or a large ligand, or was on Mo or a compound.", "That check is of clean faces. Among spectators only two values were checked, water's binding among O on Ru and CO's barrier to burning among O on Rh (with 0.44 of a layer, against the measured 0.5), and the mean absolute error was 0.18 eV (20% of the mean size) in rev-vdW-DF2, 0.33 (37%) in r²SCAN+rVV10, 0.18 (21%) in optB88-vdW and 0.27 (30%) in RPBE. These are too few for a pass.", "A lower arrangement may exist. A fragment that is no step's reactant has seldom had such a start.", "Of 161 random states and tops on covered faces, a search twice as long from another seed found one lower by over 0.1 eV for 29 (18%), by 1.12 eV at most, and only a higher one for 25. It found one for 1 of the 2 that had none.", "In 14 random cases with no spin in the narrower cells, VASP's r²SCAN+rVV10 gave the saddles' heights over their two ends within 0.008 eV of this program's on average (1.0% of their mean size), and 0.04 eV at worst."], "search": "The learned potential PET-MAD relaxed 56 starts, and then 32 changes to the lowest. Some were set aside, as one of the slab's atoms left its site (1 start). Another learned potential relaxed the lowest again. DFT relaxed 4 of the proposed structures.", "reaction": "Cl(g) → Cl*", "its_energy_eV": {"covered": {"rev-vdW-DF2": -2.91, "r²SCAN+rVV10": -2.94, "optB88-vdW": -3.0, "RPBE": -2.39, "range": "0.61 eV, 22% of their mean size (0.09 eV without RPBE)", "signs": "agree"}, "clean": {"rev-vdW-DF2": -3.78, "r²SCAN+rVV10": -3.88, "optB88-vdW": -3.77, "RPBE": -3.45}}, "rise_from_the_clean_face_eV": {"rev-vdW-DF2": 0.87, "r²SCAN+rVV10": 0.94, "optB88-vdW": 0.76, "RPBE": 1.07, "range": "0.31 eV, 34% of their mean size (0.18 eV without RPBE)", "signs": "agree"}, "in_rev-vdW-DF2": {"bonded": "Cl to 1 Si", "bonded_on_the_clean_face": "Cl to 1 Si", "bonds_to_the_slab_Å": {"Cl1–Si(s)": [2.08]}, "bader_charge_e": -0.69, "work_function_eV": {"the_layer_alone": 6.27, "with_it": 6.33}, "to_the_nearest_spectators_Å": ["Cl1–F(l) 3.31", "Cl1–F(l) 3.93", "Cl1–F(l) 4.20"], "structure_Å": "Cl1 0.00 0.00 1.17; Si(s) 0.05 0.07 -0.90; F(l) -2.29 2.12 0.08; F(l) -2.89 -2.19 -0.34; F(l) 2.89 -3.01 0.73"}, "notes_on_the_results": {"doubts": ["Cl*, with the layer, moves an atom of the slab by about 1.58 Å, so it doesn't simply lie on the face as that was cut."]}, "run_times": ["a search for a fragment's layers with the learned potential PET-MAD (113 atoms): 2,383 s on 16 vCPUs (AMD EPYC).", "anneals by molecular dynamics, and relaxations with a learned potential, and not DFT (96 atoms): 78 s on one shared H100.", "relaxations with a learned potential, and not DFT, 2 runs (96 to 97 atoms): 2 s each on one shared H100.", "rev-vdW-DF2 relaxation of a slab in our DFT code, 9 runs (96 to 97 atoms): 56 to 117 s each on 16 vCPUs (AMD EPYC).", "rev-vdW-DF2 single point on a slab in our DFT code, with a search for lower electronic states, 3 runs (96 to 97 atoms): 21 to 223 s each on 16 vCPUs (AMD EPYC).", "a search for a fragment's poses with the learned potential PET-MAD (85 atoms): 50 s on 16 vCPUs (AMD EPYC).", "a search for a fragment's poses among spectators with the learned potential PET-MAD (97 atoms): 297 s on 16 vCPUs (AMD EPYC).", "r²SCAN+rVV10 single point on a slab in our DFT code, with a search for lower electronic states, 2 runs (96 to 97 atoms): 103 to 116 s each on 16 vCPUs (AMD EPYC).", "optB88-vdW single point on a slab in our DFT code, with a search for lower electronic states, 2 runs (96 to 97 atoms): 35 to 48 s each on 16 vCPUs (AMD EPYC).", "RPBE single point on a slab in our DFT code, with a search for lower electronic states, 2 runs (96 to 97 atoms): 26 s each on 16 vCPUs (AMD EPYC).", "rev-vdW-DF2 force constants of an adsorbate by finite differences in our DFT code (97 atoms): 107 s on 16 vCPUs (Intel Xeon)."]}